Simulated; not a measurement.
{"material": "IrIn2", "space_group": "Fddd (70)", "method": "Plane-wave PAW DFT in our DFT code, on a perfect, fully ordered crystal, which may really be disordered, or stable only at another pressure or temperature. The main method, r²SCAN, relaxed it at 0 K within its space group, and searched its primitive cell for a lower electronic or magnetic state. Its Fermi surface is in r²SCAN, PBEsol, LAK (the meta-GGA of Lebeda, Aschebrock and Kümmel), HSE06 and r²SCAN with spin–orbit coupling, all from that structure and any moments, with no further search. Spin–orbit coupling is left out unless it's named. The interpolated bands were cut into sheets at a row of energies, for a thermal mean at 295 K, and Chambers's formula was summed over the electrons' semiclassical orbits on them, without magnetic breakdown. Except in any section on phonons, the scattering isn't calculated. Every state is assumed to have either the same mean free path λ or the same relaxation time, whose size then cancels from the weak-field Hall coefficient. In r²SCAN, PBEsol, LAK, HSE06 and r²SCAN with spin–orbit coupling the sheets are the program's coarser ones, since the run with the usual ones failed. The Hall tensors for assumed scattering in r²SCAN, PBEsol, LAK, HSE06 and r²SCAN with spin–orbit coupling, at 295 K, and any bands' parts of them, come instead from further runs, in which our own code summed the weak-field limit of Chambers's formula over the sheets' triangles, with no orbits. Those sheets were cut at the usual accuracy, though in r²SCAN, PBEsol, LAK, HSE06 and r²SCAN with spin–orbit coupling without the program's optional refinement.", "definitions": "The Hall tensor R is that of E = (R B) × J, and is negative for electrons. Its mean is a third of its trace. The Hall density is 1/|eR|, from that mean, and counts the carriers only for a single round pocket. ρλ is the resistivity times an equal path, and its mean is that of the mean conductivity. The Hall mobility is the size of the mean R over the mean resistivity, so in an anisotropic metal it mixes directions. It's left out where the anisotropy is extreme, or puts it above the mobility for every choice of axes. The ballistic conductance is per area of the named plane. x lies along a, y in the plane of a and b, and z at right angles to both.", "tests": "Our tests, as shares of a Hall tensor's largest component (or of 0.5e-10 m³/C, if that is more), for assumed scattering: in the main method, finer meshes and sheets moved about 4,000 metals' tensors at 0 K by a median 0.3%, about one in 100 by over 10%, and the worst by 56%. Our own sum over the triangles stands in for the orbits where the usual sheets failed, where ρλ differs over tenfold between directions, or where the tensors at 0 and 295 K lie very far apart. In PBEsol, VASP with BoltzTraP2 repeated 131 cells of up to 8 atoms within a median 2.5% for equal paths and 5% for equal times, though a tenth were over about 20% off, and the worst 73%. The finer settings moved the mean transverse magnetoresistance at 100 T nm by a median 0.3% of itself and up to 20%, where it's over 0.001%. HSE06's k-mesh is twice as coarse as the others', and neither it nor the phonons' meshes were tested.", "lab_check": "Our Hall coefficients missed their lab check, which was fixed beforehand for equal paths. In 15 nonmagnetic compounds at room temperature, two of them silicides and none an aluminide, the main method's differed from the measured ones by a median 59%, with one sign wrong, and 5 of 14 elements' signs were wrong too. For equal times the compounds' differed by 57%, with no sign wrong. With the phonons' own scattering they differed by 39%, with no sign wrong, in the 14 that gave a value. Most of the measurements are of films or were read off figures, and three doubtful ones were left out. Other studies of three of our worst misses, which we looked for only afterwards, differ from those used by up to tenfold and lie nearer to ours, so these figures may overstate our errors up to twofold.", "series": ["The In–Ir system: Hall coefficients"], "doubts": ["Some of these results are doubtful; see the notes after them."], "with_the_phonons'_scattering": "Its phonons weren't calculated, so its stability is unchecked too.", "Hall_coefficient_at_295_K_for_assumed_scattering_1e-10_m3_C": {"r²SCAN": {"equal_mean_free_paths": {"field along a": -1.05, "field along b": 4.03, "field along c": 0.456, "mean": 1.15}, "equal_relaxation_times": {"field along a": -1.44, "field along b": 3.0, "field along c": 1.32, "mean": 0.96}}, "PBEsol": {"equal_mean_free_paths": {"field along a": -0.888, "field along b": 3.84, "field along c": 0.525, "mean": 1.16}, "equal_relaxation_times": {"field along a": -1.4, "field along b": 3.08, "field along c": 1.27, "mean": 0.98}}, "LAK": {"equal_mean_free_paths": {"field along a": -1.25, "field along b": 4.18, "field along c": 0.239, "mean": 1.06}, "equal_relaxation_times": {"field along a": -1.37, "field along b": 3.54, "field along c": 1.34, "mean": 1.17}}, "HSE06": {"equal_mean_free_paths": {"field along a": -1.49, "field along b": 4.21, "field along c": 0.517, "mean": 1.08}, "equal_relaxation_times": {"field along a": -1.44, "field along b": 3.15, "field along c": 1.72, "mean": 1.14}}, "r²SCAN with spin–orbit coupling": {"equal_mean_free_paths": {"field along a": -0.535, "field along b": 2.94, "field along c": 0.577, "mean": 0.993}, "equal_relaxation_times": {"field along a": 0.784, "field along b": 5.11, "field along c": 1.46, "mean": 2.45}}}, "its_mean_for_equal_paths": {"sign": "All 5 methods with a value have it positive, though they share that assumption.", "range_across_methods_1e-10_m3_C": 0.167, "as_percent_of_their_mean_size": 15.0}, "from_that_mean": {"r²SCAN": {"sign": "as of holes", "Hall_density_1e22_per_cm3": 5.45, "Hall_density_per_atom": 1.09, "Hall_mobility_for_each_nm_of_path_cm2_V_s": 0.808}, "PBEsol": {"sign": "as of holes", "Hall_density_1e22_per_cm3": 5.38, "Hall_density_per_atom": 1.08, "Hall_mobility_for_each_nm_of_path_cm2_V_s": 0.818}, "LAK": {"sign": "as of holes", "Hall_density_1e22_per_cm3": 5.91, "Hall_density_per_atom": 1.18, "Hall_mobility_for_each_nm_of_path_cm2_V_s": 0.73}, "HSE06": {"sign": "as of holes", "Hall_density_1e22_per_cm3": 5.79, "Hall_density_per_atom": 1.16, "Hall_mobility_for_each_nm_of_path_cm2_V_s": 0.752}, "r²SCAN with spin–orbit coupling": {"sign": "as of holes", "Hall_density_1e22_per_cm3": 6.28, "Hall_density_per_atom": 1.26, "Hall_mobility_for_each_nm_of_path_cm2_V_s": 0.629}}, "by_band_in_r²SCAN_for_equal_paths": {"about": "The bands near the Fermi level, upwards in energy, but for those with next to no part. Two that a screw axis sticks together on a face of the zone count as one.", "bands": [{"percent_of_the_conductivity": 10.9, "part_of_the_mean_Hall_coefficient_1e-10_m3_C": 1.43}, {"percent_of_the_conductivity": 40.8, "part_of_the_mean_Hall_coefficient_1e-10_m3_C": 3.94}, {"percent_of_the_conductivity": 35.6, "part_of_the_mean_Hall_coefficient_1e-10_m3_C": -3.13}, {"percent_of_the_conductivity": 9.5, "part_of_the_mean_Hall_coefficient_1e-10_m3_C": -0.569}, {"percent_of_the_conductivity": 3.1, "part_of_the_mean_Hall_coefficient_1e-10_m3_C": -0.522}]}, "magnetoresistance": {"about": "The rise of the resistivity in a field, in % and to no finer than 0.001, for equal paths. It depends only on the field times the path. A mean is over fields and currents along x, y and z. These values have no lab check.", "transverse_mean": {"r²SCAN": {"100 T nm": 3.6, "1000 T nm": 79.0}, "PBEsol": {"100 T nm": 3.6, "1000 T nm": 79.0}, "LAK": {"100 T nm": 3.6, "1000 T nm": 80.0}, "HSE06": {"100 T nm": 3.6, "1000 T nm": 81.0}, "r²SCAN with spin–orbit coupling": {"100 T nm": 2.9, "1000 T nm": 77.0}}, "longitudinal_mean": {"r²SCAN": {"100 T nm": 1.8, "1000 T nm": 32.0}, "PBEsol": {"100 T nm": 1.9, "1000 T nm": 32.0}, "LAK": {"100 T nm": 1.8, "1000 T nm": 31.0}, "HSE06": {"100 T nm": 1.8, "1000 T nm": 32.0}, "r²SCAN with spin–orbit coupling": {"100 T nm": 1.5, "1000 T nm": 30.0}}, "in_r²SCAN_at_100_T_nm": {"field along x": {"current along x": 1.8, "current along y": 3.2, "current along z": 4.1}, "field along y": {"current along x": 4.1, "current along y": 2.0, "current along z": 4.4}, "field along z": {"current along x": 3.5, "current along y": 2.4, "current along z": 1.7}}}, "Fermi_surface": {"r²SCAN": {"rho_lambda_1e-16_ohm_m2": {"along a": 11.9, "along b": 15.9, "along c": 15.4, "mean": 14.2}, "mean_speed_1e5_m_s": 6.14, "ballistic_conductance_1e15_S_m2": {"(001)": 0.487, "(100)": 0.595, "(010)": 0.492, "(110)": 0.56, "(101)": 0.587, "(011)": 0.493, "(111)": 0.558}}, "PBEsol": {"rho_lambda_1e-16_ohm_m2": {"along a": 12.0, "along b": 15.9, "along c": 15.3, "mean": 14.2}, "mean_speed_1e5_m_s": 5.77, "ballistic_conductance_1e15_S_m2": {"(001)": 0.49, "(100)": 0.593, "(010)": 0.493, "(110)": 0.558, "(101)": 0.586, "(011)": 0.494, "(111)": 0.556}}, "LAK": {"rho_lambda_1e-16_ohm_m2": {"along a": 11.9, "along b": 16.5, "along c": 15.9, "mean": 14.5}, "mean_speed_1e5_m_s": 6.14, "ballistic_conductance_1e15_S_m2": {"(001)": 0.473, "(100)": 0.591, "(010)": 0.478, "(110)": 0.555, "(101)": 0.582, "(011)": 0.482, "(111)": 0.553}}, "HSE06": {"rho_lambda_1e-16_ohm_m2": {"along a": 12.0, "along b": 16.8, "along c": 15.1, "mean": 14.3}, "mean_speed_1e5_m_s": 7.35, "ballistic_conductance_1e15_S_m2": {"(001)": 0.494, "(100)": 0.59, "(010)": 0.473, "(110)": 0.552, "(101)": 0.582, "(011)": 0.479, "(111)": 0.551}}, "r²SCAN with spin–orbit coupling": {"rho_lambda_1e-16_ohm_m2": {"along a": 13.1, "along b": 17.0, "along c": 18.1, "mean": 15.8}, "mean_speed_1e5_m_s": 5.04, "ballistic_conductance_1e15_S_m2": {"(001)": 0.413, "(100)": 0.54, "(010)": 0.455, "(110)": 0.508, "(101)": 0.532, "(011)": 0.454, "(111)": 0.505}}}, "at_0_K": {"Hall_coefficient_1e-10_m3_C": {"r²SCAN": {"equal_mean_free_paths": {"field along a": -1.17, "field along b": 4.43, "field along c": 0.408, "mean": 1.22}, "equal_relaxation_times": {"field along a": -1.47, "field along b": 3.0, "field along c": 1.3, "mean": 0.944}}}, "largest_change_of_a_component_with_finer_meshes_and_sheets_in_r²SCAN": {"equal_mean_free_paths": {"1e-10_m3_C": 0.004, "percent_of_the_largest_component": 0.1}, "equal_relaxation_times": {"1e-10_m3_C": 0.004, "percent_of_the_largest_component": 0.1}}}, "copper_calculated_likewise": {"Hall_coefficient_at_295_K_1e-10_m3_C": {"with_the_phonons'_scattering": {"r²SCAN": -0.399, "PBEsol": -0.389, "RPBE": -0.477}, "equal_mean_free_paths": {"r²SCAN": -0.357, "PBEsol": -0.358, "LAK": -0.35, "HSE06": -0.375}, "equal_relaxation_times": {"r²SCAN": -0.452, "PBEsol": -0.453, "LAK": -0.444, "HSE06": -0.472}}, "transverse_magnetoresistance_at_100_T_nm_percent": {"r²SCAN": 0.027, "PBEsol": 0.027, "LAK": 0.027, "HSE06": 0.028}}, "structure_in_r²SCAN": {"conventional_cell": {"lengths_A": [5.3566, 9.9119, 18.0663], "angles_deg": [90.0, 90.0, 90.0]}, "primitive_vectors_A": [[0.0, 4.956, 9.0331], [2.6783, 0.0, 9.0331], [2.6783, 4.956, 0.0]], "fractional_sites": [["Ir", 0.8811, 0.8811, 0.6189], ["Ir", 0.6189, 0.6189, 0.8811], ["Ir", 0.3689, 0.3689, 0.6311], ["Ir", 0.6311, 0.6311, 0.3689], ["In", 0.9044, 0.5956, 0.9044], ["In", 0.5956, 0.9044, 0.5956], ["In", 0.3456, 0.6544, 0.3456], ["In", 0.6544, 0.3456, 0.6544], ["In", 0.1638, 0.1638, 0.3362], ["In", 0.3362, 0.3362, 0.1638], ["In", 0.0862, 0.0862, 0.9138], ["In", 0.9138, 0.9138, 0.0862]]}, "notes_on_the_results": {"doubts": ["In HSE06 the program warned of a possible lower state, with a gap or unpaired spins, though true metals can get that warning too. None was searched for.", "In r²SCAN its bands' parts of the mean Hall coefficient for equal paths nearly cancel, so unequal scattering could change even its sign."]}, "run_times": ["r²SCAN relaxation of the crystal, with a search for lower electronic states, in our DFT code (12 atoms): 1,020 s on 32 vCPUs (AMD EPYC 9755).", "r²SCAN Fermi sheets at 295 K, with their orbits in a magnetic field, in our DFT code, in which at least one calculation stopped for want of memory: 123 s on 16 vCPUs (AMD EPYC).", "r²SCAN Fermi sheets at 295 K, with their orbits in a magnetic field, in our DFT code (12 atoms): 151 s on 16 vCPUs (Intel Xeon).", "r²SCAN Fermi sheets at 0 K, with their orbits in a magnetic field, in our DFT code, 2 runs (12 atoms): 154 to 392 s each on 16 vCPUs (AMD EPYC, Intel Xeon).", "PBEsol Fermi sheets at 295 K, with their orbits in a magnetic field, in our DFT code, in which at least one calculation stopped for want of memory: 158 s on 16 vCPUs (AMD EPYC).", "PBEsol Fermi sheets at 295 K, with their orbits in a magnetic field, in our DFT code (12 atoms): 154 s on 16 vCPUs (AMD EPYC).", "LAK Fermi sheets at 295 K, with their orbits in a magnetic field, in our DFT code, in which at least one calculation stopped for want of memory: 113 s on 16 vCPUs (AMD EPYC 9R45).", "LAK Fermi sheets at 295 K, with their orbits in a magnetic field, in our DFT code (12 atoms): 236 s on 16 vCPUs (Intel Xeon).", "HSE06 Fermi sheets at 295 K, with their orbits in a magnetic field, in our DFT code, in which at least one calculation stopped for want of memory: 376 s on 16 vCPUs (Intel Xeon).", "HSE06 Fermi sheets at 295 K, with their orbits in a magnetic field, in our DFT code (12 atoms): 120 s on 16 vCPUs (Intel Xeon).", "r²SCAN with spin–orbit coupling Fermi sheets at 295 K, with their orbits in a magnetic field, in our DFT code, in which at least one calculation stopped for want of memory: 692 s on 16 vCPUs (Intel Xeon).", "r²SCAN with spin–orbit coupling Fermi sheets at 295 K, with their orbits in a magnetic field, in our DFT code (12 atoms): 439 s on 16 vCPUs (AMD EPYC 9755).", "r²SCAN Fermi sheets at 295 K, for the sum over their triangles, in our DFT code (12 atoms): 80 s on 16 vCPUs (AMD EPYC).", "PBEsol Fermi sheets at 295 K, for the sum over their triangles, in our DFT code (12 atoms): 52 s on 16 vCPUs (AMD EPYC).", "LAK Fermi sheets at 295 K, for the sum over their triangles, in our DFT code (12 atoms): 94 s on 16 vCPUs (AMD EPYC).", "HSE06 Fermi sheets at 295 K, for the sum over their triangles, in our DFT code (12 atoms): 598 s on 16 vCPUs (Intel Xeon).", "r²SCAN with spin–orbit coupling Fermi sheets at 295 K, for the sum over their triangles, in our DFT code (12 atoms): 802 s on 16 vCPUs (Intel Xeon)."]}